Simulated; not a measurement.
{"formula": "In2TiO5", "space_group": "Pnma", "property": "point defect", "of": {"defect": "O vacancy", "site": ["O", "4c", 0.3714, 0.25, 0.1487]}, "method": {"name": "HSE06 supercell at one k-point, with the atoms held where r²SCAN left them after a search in PBEsol, and corrected for its size", "program": "VASP 6.6.1, with our DFT code for the band gap and the permittivities, and pydefect 0.10.1 for the correction", "known_error": "Seven anion vacancies' levels were 0.5 eV from measured ones on average."}, "notes": ["Charges from +2 to 0 were calculated, in a supercell of 128 atoms whose images lie 10.1 Å apart. There, at one mean-value k-point, away from Γ, VASP relaxed ten defect structures with PBEsol, and then, with r²SCAN, the best at each charge that the defect held. A relaxation stops, often at its first step in the second functional, once it is predicted to gain under 4 meV more in the first or 8 meV in the second, and that gain is counted. One that runs out of steps may have up to 50 meV left. The size correction (after Kumagai and Oba) uses a static permittivity of 18 to 28 by axis. Of three sites it is on the one that is lowest at a charge of +2, by 0.26 and 0.85 eV in PBEsol. Its other charges were started only there, and on another site its levels may differ. Of the five sites that O has, only three were calculated.", "Only the nearest neighbours are listed, so longer bonds may be left out.", "In such a compound of Ti, HSE06's gap may be too wide as well as too narrow, and the levels' depths err with it.", "The remaining notes are on the crystal's structure and ground state.", "The gap in r²SCAN is typically 20 to 30% too narrow, by our tests."], "caution": "Some of these results are doubtful; see the notes after them.", "structure": {"cell": {"a": 7.277, "b": 3.5, "c": 14.955}, "sites": [["In", "4c", 0.0999, 0.25, 0.0835], ["In", "4c", 0.1725, 0.25, 0.7395], ["Ti", "4c", 0.1088, 0.25, 0.4222], ["O", "4c", 0.2411, 0.25, 0.3195], ["O", "4c", 0.3464, 0.25, 0.4957], ["O", "4c", 0.3714, 0.25, 0.1487], ["O", "4c", 0.4264, 0.25, 0.9545], ["O", "4c", 0.4391, 0.25, 0.6756]], "relaxed_in": "r²SCAN", "starting_structure": "a calculated one from the Materials Project"}, "values": {"host_band_gap_eV": 3.69, "stable_charges": null, "transition_levels": [{"charges": "+2/0", "above_valence_band_eV": null, "below_conduction_band_eV": null}]}, "ground_state": {"method": "r²SCAN", "program": "our DFT code", "energy_above_hull_meV_per_atom": 0, "magnetic_order": "none"}, "notes_on_the_results": {"notes": ["VASP then ran HSE06 on two of the defect's structures and on the perfect cell, with the atoms held. Those are the states that were stable in r²SCAN or might become so, and the hybrid hasn't tested any other charge. The valence-band top is the perfect cell's highest level, moved by r²SCAN's step from its k-point to the true top, and the gap of 3.7 eV is HSE06's by our DFT code.", "As the Fermi level rises through the gap, the defect's charge seems to go from +2 to 0. (+2/0) isn't settled: at a charge of +1, the search for a trapped electron found only one that has at most a quarter of its orbital on any one atom, and whose depth this method can't give. Such a carrier can still be a small polaron that one atom shares with its neighbours. By r²SCAN or r²SCAN+rVV10, with the self-interaction taken out, most that we examined had over two thirds of their orbital on seven atoms. Whatever that state's energy, the charges +2 and 0 cross 3.35 eV above the valence-band top and 0.34 eV below the conduction-band bottom. The charge of 0 may not be stable at all, since the state at a charge of +1 may lie lower. No negative state was found to be stable in the gap.", "Counting from the valence-band top, the study from r²SCAN's energies, in the same gap, has (+2/0) unsettled at 3.34 eV. Not all of that study's levels are settled.", "At a charge of +2, one O atom nearby moves 1.0 Å, to lie between two empty sites, and then has 2 Ti at 1.84 to 1.99 Å, while one other O atom moves 1.0 Å towards the site. At a charge of 0, its nearest Ti (at first 2.03 Å away) moves about 0.2 Å outwards, and its 3 nearest In (at first 2.20 to 2.24 Å away) move about 0.05 Å inwards.", "No run was made at a negative charge, since the search stops where PBEsol shows no level of the defect's own for more electrons, so such a state isn't ruled out."]}, "run_times": {"this_property": ["Our DFT code, r²SCAN single point (32 atoms, 30 k-points): 18 s on 4 vCPUs (AMD EPYC).", "Our DFT code, HSE06 single point with band energies (32 atoms, 30 k-points, bands at 3 k-points): 3.9 min on 16 vCPUs (AMD EPYC).", "Our DFT code, r²SCAN single point with band energies (32 atoms, 64 k-points, bands at 4 k-points): 13 s on 16 vCPUs (AMD EPYC).", "Our DFT code, r²SCAN DFPT Γ-point phonons, permittivity and Born charges with their ground state (32 atoms, 42 k-points, further k-points of its own for the field's response): 1.8 min on 16 vCPUs (AMD EPYC).", "pydefect, finite-size charge corrections, 14 runs: 2 to 11 s each on 4 vCPUs, summing to 57 s.", "Its runs, timed or not, include those on the perfect crystal, and the semilocal search for the defect's structures."]}}